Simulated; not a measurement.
{"property": "binding energies and charge levels of a defect pair", "host": "β-Ga₂O₃", "formula": "Ga2O3", "space_group": "C2/m", "defect": "Sn on a site of Ga next to Zn on a site of Ga", "symbol": "Sn_Ga–Zn_Ga", "method": "The defects' values and the gaps are calculated by DFT, and not measured. The main ones are the hybrid HSE06's, with PBE0's and r²SCAN's beside them where those were obtained. The program is the DFT code, a plane-wave PAW code, at 420 eV, with one mean-value k-point in each supercell. In every functional the cell is held at r²SCAN's lattice, and the host's sites and the distances between them are r²SCAN's. At each charge r²SCAN relaxed many starts in the small cell (sites, bonds made or broken, spins and random moves), and the best of those in the main cell. HSE06 then relaxed the best few at the charges that might be stable, with further starts where a carrier might settle on one atom. PBE0, whose gap is wider, relaxed HSE06's lowest states again. Charged cells have Kumagai and Oba's correction (Phys. Rev. B 89, 195205), by our own code, with the static permittivity. Band edges are the perfect crystal's in the same functional, a hybrid's from a coarse mesh plus r²SCAN's change to a fine one, and they aren't shifted to the measured gap. As a check of the size, r²SCAN's lowest structures were relaxed again in the large cell. There is no spin–orbit coupling, dispersion term or vibrational energy. Each run's spin is collinear and fixed. Open shells with no net spin were tried only on dangling bonds in a covalent crystal, or where some moments had turned over by themselves. Holes on separate anions were mostly tried only with parallel spins, so their net spin is undecided.", "known_error": "Against 60 measured levels of pairs, most of them in Si and none a deep one in an oxide, this method's HSE06 missed by 0.09 eV on average and by at most 0.42, so close levels or spins may be in the wrong order, and 14 of the 60 came out metastable or at or beyond a band's edge. Against 18 measured binding energies HSE06 missed by 0.21 eV on average and by at most 0.74, nearly always binding too strongly. Other functionals' values weren't checked against measurements. Levels in wide-gap oxides and nitrides are probably less sure, since they move with the share of exact exchange. The large cell moved about 95% of r²SCAN's levels and bindings by 0.09 eV or less, though it tends to move a layered host's further. Searching 61 defects again, with three times the random moves, found a lower state in HSE06 for 5 of them, by 0.2 to 0.5 eV, and at 7 of 183 stable charges.", "definitions": "The two parts are nearest neighbours of their kinds of site, and an interstitial lies beside its partner or on an atom beside it. A binding energy is the separate parts' energy less the pair's, so it's positive where they attract. At a fixed charge the parts share it in the cheapest way that their counted states allow, which may leave a hole (h⁺) or an electron (e⁻) to the crystal. At a given Fermi level each has its own stable charge, and electrons come and go at that level. A neutral defect is the lowest of its neutral state and its charged ones with their carriers given to the crystal, at the band's edge or self-trapped. Each charge has the lowest sites, shape and spin that were found for it, so a level may join states on unlike sites. Levels are thermodynamic. Stable charges, structures and unlabelled values are HSE06's. A level at or just beyond an edge is of a localised state, and may lie inside the real gap, above all where HSE06's is too narrow. Another functional's values are for the same charges, from its own valence band, and may lie outside its own gap. They're left out where no such state was obtained in it, or its lowest isn't counted. A state isn't counted if a carrier has over 30% of its weight spread on the far half of the atoms, so shallow, hydrogen-like levels are missing, and such a donor or acceptor shows as charged across the gap. Nor is one in which the host breaks down at an extreme charge, by joining its anions with more holes than the parts bring or by further atoms leaving their sites, though most that have a milder charge's shape do count, as do most pairs with v_O at +2. Such states weren't searched in full. A state's energy is its cell's less the perfect cell's, with its electrons exchanged at the valence band's top and no reservoir for its atoms. Its nearest atoms are in Å from its middle. An atom's moment is the spin in its share of the cell, which can be a neighbour's dangling bond's. A small v is a vacancy.", "band_gap_eV": {"HSE06": 4.18, "PBE0": 4.9, "r2SCAN": 3.03}, "binding_energies": {"at_fixed_charge": [{"reaction": "Sn_Ga(+1) + Zn_Ga(+1) → Sn_Ga–Zn_Ga(+2)", "binding_eV": {"HSE06": -0.29, "PBE0": -0.29, "r2SCAN": -0.19, "r2SCAN_in_the_large_cell": -0.17}}, {"reaction": "Sn_Ga(+1) + Zn_Ga(0) → Sn_Ga–Zn_Ga(+1)", "binding_eV": {"HSE06": 0.05, "PBE0": 0.05, "r2SCAN": 0.09, "r2SCAN_in_the_large_cell": 0.1}}, {"reaction": "Sn_Ga(+1) + Zn_Ga(-1) → Sn_Ga–Zn_Ga(0)", "binding_eV": {"HSE06": 0.48, "PBE0": 0.48, "r2SCAN": 0.48, "r2SCAN_in_the_large_cell": 0.47}}], "by_fermi_level_in_HSE06": [{"fermi_level": "the host's own trapped hole's", "reaction": "Sn_Ga(+1) + Zn_Ga(+1) → Sn_Ga–Zn_Ga(+2)", "binding_eV": {"HSE06": -0.29}}, {"fermi_level": "mid-gap", "reaction": "Sn_Ga(+1) + Zn_Ga(-1) → Sn_Ga–Zn_Ga(0)", "binding_eV": {"HSE06": 0.48}}, {"fermi_level": "the conduction band's bottom", "reaction": "Sn_Ga(+1) + Zn_Ga(-1) → Sn_Ga–Zn_Ga(0)", "binding_eV": {"HSE06": 0.48}}], "between_neutral_defects_in_HSE06": {"binding_eV": {"HSE06": 3.69}, "with_their_carriers_in_the_crystal": ["Sn_Ga(+1)"]}}, "stable_charges_in_HSE06": [2, 1, 0], "charge_transition_levels": [{"transition": "(+2/+1)", "above_valence_band_eV": {"HSE06": 0.33, "PBE0": 0.71, "r2SCAN": -0.3, "r2SCAN_in_the_large_cell": -0.27}, "below_conduction_band_in_HSE06_eV": 3.85}, {"transition": "(+1/0)", "above_valence_band_eV": {"HSE06": 0.55, "PBE0": 0.93, "r2SCAN": 0.01, "r2SCAN_in_the_large_cell": 0.04}, "below_conduction_band_in_HSE06_eV": 3.64}], "parts_alone": {"Sn_Ga": {"stable_charges_in_HSE06": [1], "charge_transition_levels": []}, "Zn_Ga": {"stable_charges_in_HSE06": [1, 0, -1], "charge_transition_levels": [{"transition": "(+1/0)", "above_valence_band_eV": {"HSE06": 0.67, "PBE0": 1.05, "r2SCAN": -0.02, "r2SCAN_in_the_large_cell": -0.01}, "below_conduction_band_in_HSE06_eV": 3.51}, {"transition": "(0/-1)", "above_valence_band_eV": {"HSE06": 0.98, "PBE0": 1.36, "r2SCAN": 0.4, "r2SCAN_in_the_large_cell": 0.41}, "below_conduction_band_in_HSE06_eV": 3.21}]}}, "states": [{"method": "HSE06", "charge": 2, "stable_for_fermi_levels_eV": [0.0, 0.33], "net_spin_μB": 2, "structure": "One Zn lies on a 4-fold site of Ga, with 4 O at 1.86 to 1.97 Å. One Sn lies on a 6-fold site of Ga, with 6 O at 1.97 to 2.11 Å. Those two atoms are 3.40 Å apart. Its largest moments, in μB, are 0.87 on O, 0.69 on O and 0.26 on O.", "energy_eV": {"HSE06": -1779.029}, "of_which_Kumagai_Oba_correction_eV": 0.691, "nearest_atoms": ["Zn -1.50 -0.76 -0.25", "Sn 1.50 0.76 0.25", "O -2.84 -0.77 1.04", "O -0.44 0.81 -0.12", "O -1.78 -0.79 -2.17", "O -0.40 -2.36 0.10", "O 1.87 2.34 -0.96", "O 1.82 -0.86 -0.94", "O 3.45 0.74 0.92", "O 1.35 2.28 1.68", "O 1.37 -0.80 1.66", "O -0.93 -2.30 2.42"], "next_state_found": {"method": "HSE06", "higher_by_eV": {"HSE06": 0.04}, "net_spin_μB": 2, "structure": "One Zn lies on a 4-fold site of Ga, with 4 O at 1.86 to 1.97 Å. One Sn lies on a 6-fold site of Ga, with 6 O at 2.00 to 2.10 Å. Those two atoms are 3.36 Å apart. Its largest moments, in μB, are 0.88 on O, 0.71 on O and 0.24 on O."}}, {"method": "HSE06", "charge": 1, "stable_for_fermi_levels_eV": [0.33, 0.55], "net_spin_μB": 1, "structure": "One Zn lies on a 4-fold site of Ga, with 4 O at 1.87 to 2.02 Å. One Sn lies on a 6-fold site of Ga, with 6 O at 2.01 to 2.10 Å. Those two atoms are 3.40 Å apart. Its largest moments, in μB, are 0.87 on O.", "energy_eV": {"HSE06": -1778.699}, "of_which_Kumagai_Oba_correction_eV": 0.208, "nearest_atoms": ["Zn 1.68 0.00 -0.23", "Sn -1.68 0.00 0.23", "O 2.63 -1.61 -0.13", "O 2.63 1.61 -0.13", "O 0.20 0.00 1.00", "O -3.66 0.00 -0.16", "O 1.16 0.00 -2.19", "O -1.31 1.56 -1.00", "O -1.31 -1.56 -1.00", "O -1.86 -1.55 1.63", "O -1.86 1.56 1.63"], "next_state_found": {"method": "HSE06", "higher_by_eV": {"HSE06": 0.04}, "net_spin_μB": 1, "structure": "One Sn lies on a 6-fold site of Ga, with 6 O at 1.99 to 2.11 Å. One Zn lies on a 6-fold site of Ga, with 6 O at 1.98 to 2.15 Å. Those two atoms are 3.05 Å apart. Its largest moments, in μB, are 0.86 on O."}}, {"method": "HSE06", "charge": 0, "stable_for_fermi_levels_eV": [0.55, 4.18], "net_spin_μB": 0, "structure": "One Sn lies on a 6-fold site of Ga, with 6 O at 1.99 to 2.11 Å. One Zn lies on a 6-fold site of Ga, with 6 O at 1.99 to 2.28 Å. Those two atoms are 3.11 Å apart.", "energy_eV": {"HSE06": -1778.154}, "of_which_Kumagai_Oba_correction_eV": 0, "nearest_atoms": ["Sn -0.01 1.55 0.03", "Zn 0.01 -1.55 -0.03", "O 0.41 0.08 -1.23", "O 0.42 -3.12 -1.19", "O -1.97 -1.47 -0.34", "O -2.00 1.57 -0.34", "O 0.33 3.16 -1.17", "O -0.14 0.12 1.50", "O 1.95 1.60 0.70", "O 1.95 -1.46 0.78", "O -0.17 3.12 1.44", "O -0.14 -3.10 1.47"], "next_state_found": {"method": "HSE06", "higher_by_eV": {"HSE06": 0.06}, "net_spin_μB": 0, "structure": "One Zn lies on a 4-fold site of Ga, with 4 O at 1.91 to 1.95 Å. One Sn lies on a 6-fold site of Ga, with 6 O at 1.98 to 2.11 Å. Those two atoms are 3.38 Å apart."}}], "search": {"charges_tried": [-2, -1, 0, 1, 2], "r2SCAN_relaxations_in_the_small_cell": 311, "r2SCAN_relaxations_in_the_main_cell": 25, "HSE06_relaxations": 13}, "host_crystal": {"lattice": "relaxed in r²SCAN", "primitive_cell_Å": ["0.0000 3.0389 0.0000", "-1.3883 0.0000 5.6397", "6.1273 -1.5195 0.0024"], "atoms_Å": ["Ga 0.7000 0.0000 1.6630", "Ga 4.0390 1.5195 3.9792", "Ga 3.9246 0.0000 1.0480", "Ga 0.8144 1.5195 4.5941", "O 1.1667 0.0000 3.4363", "O 3.5723 1.5195 2.2059", "O 2.0360 0.0000 0.3591", "O 2.7030 1.5195 5.2830", "O 5.0319 0.0000 4.2674", "O -0.2929 1.5195 1.3748"], "static_permittivity_in_r2SCAN_xx_yy_zz": [10.2, 10.4, 12.2], "supercells": {"small": {"atoms": 80, "nearest_image_Å": 9.5}, "main": {"atoms": 170, "nearest_image_Å": 12.6, "matrix": [[-2, -2, -1], [-4, 1, 0], [1, -1, -2]], "k_point": [0.23, -0.188, -0.083]}, "large": {"atoms": 340, "nearest_image_Å": 16.3}}}, "notes_on_the_results": {"notes_with_values_in_HSE06_unless_they_name_another_method": ["In HSE06 the host traps a hole by itself, 0.24 eV from the band's edge, so a further one that a defect holds no more than 0.05 eV deeper isn't counted."]}, "run_times": ["search of many r²SCAN relaxations, four at a time, in the small cell, 8 runs (80 atoms): 769 to 1,240 s each on 16 vCPUs (AMD EPYC).", "r²SCAN relaxation, in the main cell, 26 runs: 52 to 422 s each on 8 vCPUs (AMD EPYC).", "HSE06 band edges, in the primitive cell (10 atoms): 16 s on 32 vCPUs (AMD EPYC).", "r²SCAN band edges, in the primitive cell, 2 runs (10 atoms): 4 to 44 s each on 32 vCPUs (AMD EPYC).", "HSE06 relaxation, in the main cell, 14 runs: 7 to 35 s each on one H100.", "r²SCAN relaxation, in the large cell: 58 s on 32 vCPUs (AMD EPYC).", "r²SCAN relaxation, in the large cell, 3 runs: 6 to 12 s each on one H100.", "PBE0 relaxation, in the main cell, 4 runs: 6 to 14 s each on one H100.", "PBE0 band edges, in the primitive cell (10 atoms): 13 s on 32 vCPUs (AMD EPYC)."]}